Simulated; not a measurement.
{"formula": "Sr2Cu2Sn3", "space_group": "Cmcm", "property": "orbital make-up of the electronic states", "method": {"name": "r²SCAN, with Löwdin's projections of the states", "program": "our DFT code", "known_error": "In our tests on 61 crystals, our DFT code and VASP agreed within 0.05 eV on a centre and 1 point on a share nine times in ten, but another choice of orbitals often changes a share by 10 to 60% of itself, and typically moves a centre by 0.1 eV, or by 0.3 for an early metal's d and 0.7 for a metal's p."}, "notes": ["Our DFT code projects the states on free atoms' orbitals, made orthogonal by Löwdin's method, and our own script averages over energy, so counts and shares are approximate.", "A shell's centre is the mean energy of the middle 80% of its filled states, over all its element's atoms, and its marks are the means around their 10% and 90% points. Its count includes its share of the bonds, so a formally empty shell has one too.", "Energies are from the Fermi level, and states are counted down to −12 eV, or −17 for Sn 5s and Sn 5p. A shell may have gaps between its marks, so its centre is a mean and needn't be a level. Weight in a distant band can pull a mark far out, and the centre too.", "Densities of states are of both spins, and are converged to about 5%, except beside narrow peaks and in dips. Those at the Fermi level are averaged over about 0.1 eV, so beside a steep edge they take in its tail.", "The rest of the states lies in shells that aren't named, such as most elements' outer s, or in no orbital, as between the atoms. Most metals' empty p shells aren't projected on, so their neighbours' counts and shares take in part of that weight.", "The empty d shell of Sr is projected on for the shares, and not for the counts.", "The d shell of Sr is wide enough to take in part of the neighbours' states, so its weight at the Fermi level can be too high.", "These states are calculated without spin–orbit coupling, which would split Sn 5p."], "structure": {"cell": {"a": 4.769, "b": 20.233, "c": 7.354}, "sites": [["Sr", "4c", 0, 0.0528, 0.25], ["Sr", "4c", 0, 0.8354, 0.25], ["Cu", "8f", 0, 0.3112, 0.5774], ["Sn", "4c", 0, 0.2238, 0.25], ["Sn", "8f", 0, 0.4326, 0.06]], "relaxed_in": "r²SCAN", "starting_structure": "a calculated one from the Alexandria database"}, "values": {"filled_shells": {"Cu 3d": {"electrons_per_atom": 9.8, "centre_eV": -2.64, "lower_mark_eV": -3.3, "upper_mark_eV": -1.9}, "Sn 5s": {"electrons_per_atom": 1.6, "centre_eV": -7.23, "lower_mark_eV": -9.1, "upper_mark_eV": -3.0}, "Sn 5p": {"electrons_per_atom": 3.4, "centre_eV": -2.1, "lower_mark_eV": -5.0, "upper_mark_eV": -0.4}}, "states_at_the_fermi_level_per_eV_per_atom": 0.38, "mean_states_per_eV_per_atom_in_ranges_from_the_fermi_level": {"−1.5 to 0 eV": 0.58, "−0.3 to 0 eV": 0.4, "0 to 0.3 eV": 0.34, "0 to 1.5 eV": 0.26}, "shares_at_the_fermi_level_percent": {"Sn 5p": 52, "Sr 4d": 30, "Cu 3d": 10, "Sn 5s": 2, "the rest": 6}, "states_at_the_fermi_level_per_eV_per_atom_of_its_element": {"Sr 4d": 0.4, "Cu 3d": 0.13, "Sn 5s": 0.021, "Sn 5p": 0.46}}, "ground_state": {"method": "r²SCAN", "program": "our DFT code", "energy_above_hull_meV_per_atom": 85, "magnetic_order": "none"}, "notes_on_the_results": {"notes": ["Within 1.5 eV of the Fermi level the density of states, per eV and atom and averaged over about 0.1 eV, is highest (0.77) at −0.70 eV. Within 1.5 eV of the Fermi level it is lowest (0.17) at +1.10 eV."]}, "run_times": {"this_property": ["Our DFT code, r²SCAN single point with density of states, 2 runs (14 atoms, 320 k-points, 1,764-point k-mesh for the density of states): 2.6 to 2.9 min each on 16 vCPUs (Intel Xeon).", "Of these, the runs added for the analysis of the shells (methods run: r²SCAN) used 41 vCPU-minutes.", "Of these, the runs added for the analysis of the Fermi level (methods run: r²SCAN) used 46 vCPU-minutes.", "A calculation may also rest on runs that weren't added for it."]}}